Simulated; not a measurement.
{"formula": "AgC2N3", "space_group": "P3_121", "property": "spin–orbit splittings at the band edges", "method": {"name": "r²SCAN with spin–orbit coupling", "program": "dft", "known_error": "In our tests on 11 semiconductors with no atom heavier than tellurium, r²SCAN's split-off energies were typically 5% under the measured ones (in Carrier and Wei, arXiv:cond-mat/0403409), while its gaps are usually too narrow, and its spin splittings have had only one test against measurement (Sakano et al., arXiv:1205.3005)."}, "notes": ["The bands, and so the gap, were made self-consistent with spin–orbit coupling, with no atom moved.", "Coordinates of k are in the reciprocal axes of the conventional cell.", "The remaining notes are on the crystal's structure and ground state.", "The gap in r²SCAN+rVV10 is typically 20 to 30% too narrow, by our tests."], "structure": {"cell": {"a": 3.415, "c": 23.801}, "sites": [["Ag", "3a", 0.3314, 0, "1/3"], ["C", "6c", 0.0746, 0.4921, 0.214], ["N", "3b", 0.2867, 0, "5/6"], ["N", "6c", 0.1433, 0.6336, 0.2598]], "relaxed_in": "r²SCAN+rVV10", "starting_structure": "a calculated one from the Materials Project"}, "values": {"r²SCAN_gap_without_the_coupling_eV": 3.52, "r²SCAN_gap_with_the_coupling_eV": 3.47, "valence_top_at": "near k = (0.48, 0.03, 0.5)", "conduction_bottom_at": "L", "valence_spin_splitting_meV": 4, "valence_spin_splitting_coefficient_α_eV_Å": 0.08, "conduction_spin_splitting_meV": 0, "conduction_spin_splitting_coefficient_α_eV_Å": "under 0.05"}, "ground_state": {"method": "r²SCAN+rVV10", "program": "dft", "energy_above_hull_meV_per_atom": 411, "magnetic_order": "none"}, "notes_on_the_results": {"notes": ["Without the coupling, neither edge is a threefold level that lies clear of the other bands, so no split-off energy is given.", "Spins at the valence edge: the band's two branches lie 3.7 meV apart. The edge lies 0.057 Å⁻¹ from L, where time reversal makes them meet, and 1.2 meV higher than the band there. Near L they part by 2αk, with a linear coefficient α of 0.08 eV Å roughly along [3 1 −1] and next to nothing across it. The spins mix Rashba's pattern with a radial one. Their component along any one axis makes up at most 75% of their squared length, with each direction of k weighted by its splitting squared. The points that are equivalent to it, or nearly, have other axes, and over them all the share is 51%.", "Spins at the conduction edge: the band's two branches lie within 1 meV of each other. Near L they have no splitting that is linear in k, or one with a coefficient under 0.05 eV Å."]}, "run_times": {"this_property": ["r²SCAN single point, 2 runs (18 atoms): 6 s (49 k-points) and 19 s (225 k-points) on 4 vCPUs.", "r²SCAN single point with band energies, 2 runs (18 atoms, 49 k-points): 16 s (bands at 18 k-points) and 26 s (bands at 39 k-points) on 4 vCPUs (Intel Xeon).", "r²SCAN+SOC single point with band energies (18 atoms, 49 k-points, with a search for the band edges): 2.1 min on 16 vCPUs (AMD EPYC).", "Together these used 38 vCPU-minutes."]}}